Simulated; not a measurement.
{"formula": "NpH2", "space_group": "Fm-3m", "property": "surface energy and work function", "of": {"face": "(1 0 0)", "termination": "half a plane of H, with Np at 1.36 Å beneath it as cut"}, "method": {"name": "r²SCAN on a slab", "program": "dft", "known_error": "In our r²SCAN tests on four faces of Fe and Ni, work functions were 0.25 to 1.0 eV too low, and Fe's mean surface energy matched measurement; other magnets' are untested."}, "notes": ["The slab was started in the crystal's magnetic order, and no other was tried at the face.", "Its f electrons can settle in other orbitals than the crystal's, which isn't checked directly. In our tests that moved a metal's surface energy by about 0.1 J/m², and made an oxide's far too high.", "The surface stress is rough: in our test on one face of a metal, it went from 0.8 to 1.9 N/m with the mesh and the thickness.", "The moments are sizes, for each element's outermost atoms, however deep those lie. Each is within a sphere whose radius is about 0.4 of its atom's shortest bond, so a change in that bond at the face changes the value by that alone.", "The cut leaves half of one plane on each side, and a face that ends in a whole plane can have very different values.", "The cut breaks 28.5 Np–H (2.32 Å) bonds per nm², for the two new faces together.", "The slab is bare and stoichiometric. A learned potential (PET-OMat) chose its cut and starting positions, from which r²SCAN relaxed it. A reconstruction may have been missed, and no other thickness was tried.", "The values leave out spin–orbit coupling.", "The remaining notes are on the crystal's structure and ground state.", "A real form can lie above another if it is made at high pressure or temperature. DFT can also misrank two forms, as r²SCAN puts rutile above anatase, and hcp Co above bcc.", "A partly filled 5f shell has several states in r²SCAN, and a calculation can end in one that is up to 0.1 eV per atom above the lowest, with another gap and another ranking of the magnetic orders. In our tests, r²SCAN's volumes for metals with moments on uranium, plutonium or americium ran from 6% too small to 15% too large.", "The ground state's moments on neptunium are the spins alone, without the orbital moments that spin–orbit coupling brings. The real moments on neptunium, and their order, may be quite different, and in many such metals they vanish.", "DFT can miss strong correlation in the 5f bands of neptunium, so the real states at the Fermi level may be quite different.", "r²SCAN can give a metal moments that are too large, or that the real one lacks, and can choose the wrong order."], "caution": "Some of these results are doubtful; see the notes after them.", "values": {"surface_energy_J_per_m2": 1.7, "work_function_eV": 3.49, "tensile_surface_stress_averaged_over_directions_N_per_m": 2.6, "outer_atoms_move_out_from_slab_middle_A": {"H": -1.44}, "moment_within_spheres_of_topmost_atoms_μB": {"Np": 3.47}, "their_moment_within_spheres_in_the_crystal_μB": {"Np": 3.26}}, "structure": {"cell": {"a": 5.34}, "sites": [["Np", "4a", 0, 0, 0], ["H", "8c", 0.25, 0.25, 0.25]], "relaxed_in": "r²SCAN", "starting_structure": "a calculated one from the Materials Project", "slab": {"atoms": 12, "thickness_A": 10.8, "surface_cell": {"a": 3.75, "b": 3.75, "gamma": 90.0}}}, "ground_state": {"method": "r²SCAN", "program": "dft", "energy_above_hull_meV_per_atom": 20, "magnetic_order": "antiferromagnetic"}, "notes_on_the_results": {"notes": ["Relaxing moves H atoms by up to 2.1 Å, so the values are of a face that has rearranged, and may no longer end as it was cut.", "Another cut of this face gives 1.54 J/m², as the mean of its two sides.", "The remaining notes are on the crystal's structure and ground state.", "The crystal lies 20 meV per atom above another structure of this formula, one built by analogy with a form of ThH₂, in space group Fm-3m too but with its atoms arranged differently.", "In its magnetic order, a distortion strains the crystal by up to 1.5%, which is averaged out in the structure that is given.", "Spin–orbit coupling takes the ground state's density of states at the Fermi level from 0.28 to 0.35 per eV per atom."]}, "run_times": {"this_property": ["The learned potential PET-OMat, first guess at the structure, which DFT may not use (12 atoms): 11 s on 4 vCPUs (Intel Xeon).", "The learned potential PET-OMat, screening and relaxations of candidate slabs, 4 runs: from 53 s (at most 96 atoms, 1 face) to 2.9 min (at most 96 atoms, 6 faces) on 16 vCPUs, summing to 6.8 min.", "r²SCAN relaxation in a fixed cell, 5 runs (spin-polarised, cell with vacuum): from 1.7 min (12 atoms, 100 k-points, 6 steps) to 28 min (36 atoms, 40 k-points, 6 steps) on 16 vCPUs (AMD EPYC), summing to 76 min.", "r²SCAN single point, 8 runs (spin-polarised): from 27 s (12 atoms, 1,350 k-points) to 11 min (48 atoms, 75 k-points, cell with vacuum) on 16 vCPUs (AMD EPYC), summing to 29 min.", "r²SCAN single point (36 atoms, 75 k-points, spin-polarised, cell with vacuum): 6.4 min on 32 vCPUs (AMD EPYC).", "Together these used 33 vCPU-hours.", "These runs were for 5 cuts of its faces together."]}}